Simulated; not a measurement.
{"formula": "Ti2NbTe", "space_group": "P4/mmm", "property": "orbital make-up of the electronic states", "method": {"name": "r²SCAN, with Löwdin's projections of the states", "program": "our DFT code", "known_error": "In our tests on 61 crystals, our DFT code and VASP agreed within 0.05 eV on a centre and 1 point on a share nine times in ten, but another choice of orbitals often changes a share by 10 to 60% of itself, and typically moves a centre by 0.1 eV, or by 0.3 for an early metal's d and 0.7 for a metal's p."}, "notes": ["Our DFT code projects the states on free atoms' orbitals, made orthogonal by Löwdin's method, and our own script averages over energy, so counts and shares are approximate.", "A shell's centre is the mean energy of the middle 80% of its filled states, over all its element's atoms, and its marks are the means around their 10% and 90% points. Its count includes its share of the bonds, so a formally empty shell has one too.", "Energies are from the Fermi level, and states are counted down to −17 eV. A shell may have gaps between its marks, so its centre is a mean and needn't be a level. Weight in a distant band can pull a mark far out, and the centre too.", "Densities of states are of both spins, and are converged to about 5%, except beside narrow peaks and in dips. Those at the Fermi level are averaged over about 0.1 eV, so beside a steep edge they take in its tail.", "The rest of the states lies in shells that aren't named, such as most elements' outer s, or in no orbital, as between the atoms. Most metals' empty p shells aren't projected on, so their neighbours' counts and shares take in part of that weight.", "These states are calculated without spin–orbit coupling, which would split Te 5p."], "structure": {"cell": {"a": 3.52, "c": 5.895}, "sites": [["Ti", "2g", 0, 0, 0.2415], ["Nb", "1c", 0.5, 0.5, 0], ["Te", "1d", 0.5, 0.5, 0.5]], "relaxed_in": "r²SCAN", "starting_structure": "a calculated one from the Alexandria database"}, "values": {"filled_shells": {"Ti 3d": {"electrons_per_atom": 2.9, "centre_eV": -1.52, "lower_mark_eV": -4.4, "upper_mark_eV": -0.3}, "Nb 4d": {"electrons_per_atom": 4.5, "centre_eV": -1.66, "lower_mark_eV": -3.8, "upper_mark_eV": -0.5}, "Te 5s": {"electrons_per_atom": 1.6, "centre_eV": -13.11, "lower_mark_eV": -14.0, "upper_mark_eV": -9.9}, "Te 5p": {"electrons_per_atom": 4.3, "centre_eV": -4.99, "lower_mark_eV": -6.8, "upper_mark_eV": -2.3}}, "states_at_the_fermi_level_per_eV_per_atom": 0.67, "mean_states_per_eV_per_atom_in_ranges_from_the_fermi_level": {"−1.5 to 0 eV": 1.13, "−0.3 to 0 eV": 0.86, "0 to 0.3 eV": 0.62, "0 to 1.5 eV": 0.95}, "shares_at_the_fermi_level_percent": {"Ti 3d": 61, "Nb 4d": 21, "Te 5p": 3, "Te 5s": 1, "the rest": 13}, "states_at_the_fermi_level_per_eV_per_atom_of_its_element": {"Ti 3d": 0.82, "Nb 4d": 0.57, "Te 5s": 0.02, "Te 5p": 0.085}}, "ground_state": {"method": "r²SCAN", "program": "our DFT code", "energy_above_hull_meV_per_atom": 65, "magnetic_order": "none"}, "notes_on_the_results": {"notes": ["Within 1.5 eV of the Fermi level the density of states, per eV and atom and averaged over about 0.1 eV, is highest (1.63) at −1.05 eV. It stays above half of that from −1.58 to −0.08 eV, which reaches beyond those 1.5 eV. Within 1.5 eV of the Fermi level it is lowest (0.40) at +0.45 eV."]}, "run_times": {"this_property": ["Our DFT code, r²SCAN single point with density of states (4 atoms, 600 k-points, 3,971-point k-mesh for the density of states): 18 s on 4 vCPUs (AMD EPYC)."]}}